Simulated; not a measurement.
{"formula": "C16H14BN6Tl", "space_group": "P2_1", "property": "band gap", "method": {"name": "HSE06, without phonons or spin–orbit coupling, but for the values that name the coupling", "program": "dft", "known_error": "In our tests on 150 semiconductors to which it gave 1 to 4 eV, HSE06 missed the measured gap by 0.3 eV on average, and was up to about 1 eV too narrow in ionic ones."}, "notes": ["HSE06's band edges were sought on its k-mesh, at points where the ground state's bands lie at or near their edges, and where its own levels pointed to a narrower gap. So a place that symmetry doesn't fix is usually taken from those bands, and is only rough.", "The change that spin–orbit coupling makes to the gap is from HSE06 made self-consistent with it.", "Coordinates of k are in the reciprocal axes of the conventional cell."], "values": {"band_gap_eV": 4.0, "gap_type": "indirect, but nearly direct", "valence_top_at": "near k = (0.27, 0.35, 0.4)", "conduction_bottom_at": "near k = (0.32, 0.44, −0.01)", "least_direct_gap_eV": 4.03, "least_direct_gap_at": "near k = (0.46, 0.44, 0.01)", "band_gap_with_spin_orbit_eV": 3.97, "least_direct_gap_with_spin_orbit_eV": 3.99}, "structure": {"cell": {"a": 10.396, "b": 6.347, "c": 12.059, "beta": 98.89}, "sites": [["Tl", "2a", 0.2369, 0.0019, 0.2557], ["B", "2a", 0.4909, 0.2337, 0.7918], ["C", "2a", 0.0388, 0.2977, 0.9064], ["C", "2a", 0.0506, 0.525, 0.2033], ["C", "2a", 0.0522, 0.8927, 0.8364], ["C", "2a", 0.0763, 0.6755, 0.5745], ["C", "2a", 0.1443, 0.1768, 0.9521], ["C", "2a", 0.143, 0.3529, 0.6432], ["C", "2a", 0.152, 0.9671, 0.9181], ["C", "2a", 0.1648, 0.6751, 0.4996], ["C", "2a", 0.2349, 0.3377, 0.5718], ["C", "2a", 0.2479, 0.5022, 0.4971], ["C", "2a", 0.2574, 0.8317, 0.9688], ["C", "2a", 0.3066, 0.6452, 0.9284], ["C", "2a", 0.3455, 0.4923, 0.4228], ["C", "2a", 0.4053, 0.5851, 0.0128], ["C", "2a", 0.4429, 0.3387, 0.4212], ["C", "2a", 0.4871, 0.9075, 0.6602], ["N", "2a", 0.059, 0.7242, 0.1689], ["N", "2a", 0.0636, 0.5181, 0.6459], ["N", "2a", 0.3229, 0.8794, 0.0708], ["N", "2a", 0.3571, 0.6435, 0.3464], ["N", "2a", 0.4123, 0.7272, 0.0968], ["N", "2a", 0.4598, 0.5899, 0.2969], ["H", "2a", 0.0124, 0.8102, 0.5777], ["H", "2a", 0.0322, 0.4613, 0.9312], ["H", "2a", 0.0532, 0.7331, 0.8043], ["H", "2a", 0.1308, 0.47, 0.265], ["H", "2a", 0.133, 0.2259, 0.7016], ["H", "2a", 0.1686, 0.809, 0.4446], ["H", "2a", 0.2211, 0.2455, 0.0121], ["H", "2a", 0.2775, 0.568, 0.8488], ["H", "2a", 0.2966, 0.1996, 0.5755], ["H", "2a", 0.3868, 0.1655, 0.8082], ["H", "2a", 0.4042, 0.84, 0.6912], ["H", "2a", 0.4606, 0.1992, 0.4722], ["H", "2a", 0.4717, 0.4537, 0.0187], ["H", "2a", 0.4861, 0.4139, 0.7578]], "relaxed_in": "r²SCAN+rVV10", "starting_structure": "a measured one from the Crystallography Open Database"}, "ground_state": {"method": "r²SCAN+rVV10", "program": "dft", "energy_above_hull_meV_per_atom": 259, "band_gap_eV": 3.27, "band_gap_with_spin_orbit_eV": 3.24, "magnetic_order": "none"}, "notes_on_the_results": {"notes": ["At their nearest, the two edges' k-points lie 0.23 Å⁻¹ apart."]}, "run_times": {"this_property": ["HSE06 single point with band energies (76 atoms, 12 k-points, bands at 9 k-points): 69 s on 32 vCPUs (AMD EPYC).", "HSE06 single point with band energies (76 atoms, 9 k-points, bands at 3 k-points): 65 s on 16 vCPUs (AMD EPYC).", "HSE06+SOC single point with band energies (76 atoms, 9 k-points, bands at 3 k-points): 6.4 min on 32 vCPUs (AMD EPYC).", "Together these used 4.3 vCPU-hours."]}}